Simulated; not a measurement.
{"formula": "C10H24AlNO", "space_group": "P-1", "property": "electric field gradients and quadrupole couplings", "method": {"name": "r²SCAN+rVV10", "program": "dft", "known_error": "In our tests on 74 crystals, 83 quadrupole couplings of various elements lay typically 10% from the measured ones, and within 25% four times in five, though small ones can be far off."}, "notes": ["The gradients are for atoms at rest. Vzz is the tensor's principal value of largest size. A coupling is the size of eQVzz/h, for the isotope's tabulated quadrupole moment Q (Stone, IAEA, INDC(NDS)-0833, 2021). A site's number counts its element's sites in the structure's order.", "Our tests had no ²H, and no ¹⁴N in a molecule. Where water or a CH₃, NH₃ or NH₄ group turns, a measured coupling is an average, and can be far smaller.", "The remaining notes are on the crystal's structure and ground state.", "In a crystal of molecules, the gap in r²SCAN+rVV10 was typically 35 to 45% narrower than by G₀W₀ in our tests."], "caution": "Some of these results are doubtful; see the notes after them.", "structure": {"cell": {"a": 8.448, "b": 8.864, "c": 9.529, "alpha": 69.25, "beta": 77.39, "gamma": 61.52}, "sites": [["N", "2i", -0.0198, 0.2755, 0.0525], ["H", "2i", 0.1152, 0.1437, 0.4979], ["H", "2i", 0.1473, 0.7775, 0.7292], ["H", "2i", 0.0648, 0.4027, 0.5988], ["H", "2i", 0.2019, 0.5487, 0.8298], ["H", "2i", 0.2863, -0.0713, 0.5768], ["H", "2i", 0.1998, 0.4626, 0.3172], ["H", "2i", 0.1528, 0.3543, 0.7695], ["H", "2i", 0.1166, 0.3753, 0.121], ["H", "2i", 0.1711, 0.1454, 0.2206], ["H", "2i", 0.291, 0.664, 0.8832], ["H", "2i", 0.144, 0.663, 0.4815], ["H", "2i", 0.321, 0.4929, 0.1419], ["H", "2i", 0.3401, 0.1104, 0.4861], ["H", "2i", 0.2563, 0.2069, 0.0307], ["H", "2i", 0.2985, 0.3261, 0.6065], ["H", "2i", 0.1956, 0.8488, 0.4092], ["H", "2i", 0.4305, 0.8531, 0.806], ["H", "2i", 0.3876, 0.0185, 0.89], ["H", "2i", 0.4271, 0.4191, 0.3102], ["H", "2i", 0.4324, 0.7251, 0.0471], ["H", "2i", 0.3781, 0.8844, 0.1414], ["H", "2i", 0.3707, 0.6287, 0.4531], ["H", "2i", 0.4976, 1.0256, 0.7094], ["H", "2i", 0.4737, 0.3414, 0.7801], ["Al", "2i", 0.0087, 0.8859, 0.1575], ["C", "2i", 0.1736, 0.6777, 0.8408], ["C", "2i", 0.2374, 0.0721, 0.5598], ["C", "2i", 0.2109, 0.114, 0.7085], ["C", "2i", 0.179, 0.3102, 0.6694], ["C", "2i", 0.1409, 0.2472, 0.1101], ["C", "2i", 0.2475, 0.7043, 0.2452], ["C", "2i", 0.2997, 0.5102, 0.2538], ["C", "2i", 0.2373, 0.7126, 0.4056], ["C", "2i", 0.3902, 0.996, 0.7839], ["C", "2i", 0.4032, 0.7468, 0.1577], ["O", "2i", 0.013, 0.106, 0.0357]], "relaxed_in": "r²SCAN+rVV10", "starting_structure": "a measured one from the Crystallography Open Database"}, "values": {"sites": {"N": {"Vzz_1e21_V_per_m2": -15.0, "asymmetry": 0.84, "isotope": "14N", "quadrupole_coupling_size_MHz": 7.4, "highest_NQR_line_MHz": 7.09}, "H1": {"Vzz_1e21_V_per_m2": 2.83, "asymmetry": 0.03, "isotope": "2H", "quadrupole_coupling_size_MHz": 0.196, "highest_NQR_line_MHz": 0.148}, "H2": {"Vzz_1e21_V_per_m2": 2.61, "asymmetry": 0.07, "isotope": "2H", "quadrupole_coupling_size_MHz": 0.18, "highest_NQR_line_MHz": 0.138}, "H3": {"Vzz_1e21_V_per_m2": 2.83, "asymmetry": 0.02, "isotope": "2H", "quadrupole_coupling_size_MHz": 0.195, "highest_NQR_line_MHz": 0.147}, "H4": {"Vzz_1e21_V_per_m2": 2.78, "asymmetry": 0.06, "isotope": "2H", "quadrupole_coupling_size_MHz": 0.192, "highest_NQR_line_MHz": 0.147}, "H5": {"Vzz_1e21_V_per_m2": 2.8, "asymmetry": 0.02, "isotope": "2H", "quadrupole_coupling_size_MHz": 0.194, "highest_NQR_line_MHz": 0.146}, "H6": {"Vzz_1e21_V_per_m2": 2.83, "asymmetry": 0.02, "isotope": "2H", "quadrupole_coupling_size_MHz": 0.195, "highest_NQR_line_MHz": 0.148}, "H7": {"Vzz_1e21_V_per_m2": 2.77, "asymmetry": 0.03, "isotope": "2H", "quadrupole_coupling_size_MHz": 0.192, "highest_NQR_line_MHz": 0.145}, "H8": {"Vzz_1e21_V_per_m2": 2.69, "asymmetry": 0.06, "isotope": "2H", "quadrupole_coupling_size_MHz": 0.186, "highest_NQR_line_MHz": 0.142}, "H9": {"Vzz_1e21_V_per_m2": 2.62, "asymmetry": 0.07, "isotope": "2H", "quadrupole_coupling_size_MHz": 0.181, "highest_NQR_line_MHz": 0.139}, "H10": {"Vzz_1e21_V_per_m2": 2.79, "asymmetry": 0.06, "isotope": "2H", "quadrupole_coupling_size_MHz": 0.193, "highest_NQR_line_MHz": 0.147}, "H11": {"Vzz_1e21_V_per_m2": 2.82, "asymmetry": 0.02, "isotope": "2H", "quadrupole_coupling_size_MHz": 0.195, "highest_NQR_line_MHz": 0.147}, "H12": {"Vzz_1e21_V_per_m2": 2.8, "asymmetry": 0.03, "isotope": "2H", "quadrupole_coupling_size_MHz": 0.194, "highest_NQR_line_MHz": 0.147}, "H13": {"Vzz_1e21_V_per_m2": 2.69, "asymmetry": 0.03, "isotope": "2H", "quadrupole_coupling_size_MHz": 0.186, "highest_NQR_line_MHz": 0.141}, "H14": {"Vzz_1e21_V_per_m2": 2.77, "asymmetry": 0.06, "isotope": "2H", "quadrupole_coupling_size_MHz": 0.192, "highest_NQR_line_MHz": 0.146}, "H15": {"Vzz_1e21_V_per_m2": 2.68, "asymmetry": 0.02, "isotope": "2H", "quadrupole_coupling_size_MHz": 0.185, "highest_NQR_line_MHz": 0.14}, "H16": {"Vzz_1e21_V_per_m2": 2.77, "asymmetry": 0.03, "isotope": "2H", "quadrupole_coupling_size_MHz": 0.191, "highest_NQR_line_MHz": 0.145}, "H17": {"Vzz_1e21_V_per_m2": 2.82, "asymmetry": 0.02, "isotope": "2H", "quadrupole_coupling_size_MHz": 0.195, "highest_NQR_line_MHz": 0.147}, "H18": {"Vzz_1e21_V_per_m2": 2.84, "asymmetry": 0.02, "isotope": "2H", "quadrupole_coupling_size_MHz": 0.196, "highest_NQR_line_MHz": 0.149}, "H19": {"Vzz_1e21_V_per_m2": 2.67, "asymmetry": 0.02, "isotope": "2H", "quadrupole_coupling_size_MHz": 0.185, "highest_NQR_line_MHz": 0.14}, "H20": {"Vzz_1e21_V_per_m2": 2.83, "asymmetry": 0.02, "isotope": "2H", "quadrupole_coupling_size_MHz": 0.196, "highest_NQR_line_MHz": 0.148}, "H21": {"Vzz_1e21_V_per_m2": 2.84, "asymmetry": 0.03, "isotope": "2H", "quadrupole_coupling_size_MHz": 0.196, "highest_NQR_line_MHz": 0.148}, "H22": {"Vzz_1e21_V_per_m2": 2.68, "asymmetry": 0.02, "isotope": "2H", "quadrupole_coupling_size_MHz": 0.185, "highest_NQR_line_MHz": 0.14}, "H23": {"Vzz_1e21_V_per_m2": 2.69, "asymmetry": 0.03, "isotope": "2H", "quadrupole_coupling_size_MHz": 0.186, "highest_NQR_line_MHz": 0.141}, "H24": {"Vzz_1e21_V_per_m2": 2.71, "asymmetry": 0.03, "isotope": "2H", "quadrupole_coupling_size_MHz": 0.187, "highest_NQR_line_MHz": 0.142}, "Al": {"Vzz_1e21_V_per_m2": 6.42, "asymmetry": 0.91, "Vzz_axis": "at 55° to its shortest bond (to O)", "isotope": "27Al", "quadrupole_coupling_size_MHz": 22.7, "highest_NQR_line_MHz": 6.1}, "C1": {"Vzz_1e21_V_per_m2": 2.48, "asymmetry": 0.12}, "C2": {"Vzz_1e21_V_per_m2": 0.39, "asymmetry": 0.27}, "C3": {"Vzz_1e21_V_per_m2": -2.3, "asymmetry": 0.15}, "C4": {"Vzz_1e21_V_per_m2": 0.37, "asymmetry": 0.86}, "C5": {"Vzz_1e21_V_per_m2": 2.57, "asymmetry": 0.16}, "C6": {"Vzz_1e21_V_per_m2": -2.31, "asymmetry": 0.1}, "C7": {"Vzz_1e21_V_per_m2": 0.44, "asymmetry": 0.48}, "C8": {"Vzz_1e21_V_per_m2": 0.41, "asymmetry": 0.8}, "C9": {"Vzz_1e21_V_per_m2": 0.39, "asymmetry": 0.61}, "C10": {"Vzz_1e21_V_per_m2": 0.46, "asymmetry": 0.45}, "O": {"Vzz_1e21_V_per_m2": 20.5, "asymmetry": 0.44, "isotope": "17O", "quadrupole_coupling_size_MHz": 12.7, "highest_NQR_line_MHz": 3.67}}}, "ground_state": {"method": "r²SCAN+rVV10", "program": "dft", "energy_above_hull_meV_per_atom": 199, "magnetic_order": "none"}, "notes_on_the_results": {"notes": ["By Löwdin's projections, Al's p orbital along the axis of Vzz holds 0.26 electrons, and the two across it 0.47 each on average. These counts move charge from anions to cations, so they compare only between sites with like neighbours, and to about 0.03 electron. In our tests such counts followed large changes of a gradient, but not always those of about 10%.", "Where the asymmetry is near 1, Vzz's sign and axis say little.", "The remaining notes are on the crystal's structure and ground state.", "The crystal's relaxation moved far from the starting structure.", "Its volume ends 10% smaller than in the measured structure from which it began. The calculation leaves out thermal and zero-point expansion."]}, "run_times": {"this_property": ["r²SCAN+rVV10 single point with electric field gradients (74 atoms, 80 k-points): 28 s on 16 vCPUs (AMD EPYC).", "r²SCAN+rVV10 single point (74 atoms, 80 k-points): 39 s on 16 vCPUs (AMD EPYC).", "Together these used 18 vCPU-minutes."]}}